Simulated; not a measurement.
{"formula": "CaZrO3", "space_group": "R-3", "property": "band gap under pressure", "method": {"name": "r²SCAN, from cells of slightly less and more volume with the shape and atoms relaxed, at 0 K", "program": "dft", "known_error": "In our tests of r²SCAN on nine mostly stiff crystals without moments, the gap's dE/d ln V was on average 1.0 eV from the measured one and its dE/dP 7 meV per GPa, though a soft crystal's error per GPa can be many times that."}, "notes": ["The remaining notes are on the crystal's structure and ground state.", "The gap in r²SCAN is typically 20 to 30% too narrow, by our tests."], "values": {"gap_slope_with_pressure_meV_per_GPa": 13.0, "gap_slope_with_log_volume_eV": -1.74, "least_direct_gap_slope_with_log_volume_eV": -1.88, "hydrostatic_bulk_modulus_GPa": 133}, "measured": ["Measured on CaZrO3 (Pnma): bulk modulus 154 GPa (high-pressure diffraction).", "Measured on CaZrO3 (GdFeO3-type perovskite, Pnma): bulk modulus 154 GPa (isothermal, from high-pressure compression)."], "structure": {"cell": {"a": 5.58, "c": 15.2}, "sites": [["Ca", "6c", 0, 0, 0.1387], ["Zr", "6c", 0, 0, 0.3514], ["O", "18f", 0.0214, 0.3903, 0.923]], "relaxed_in": "r²SCAN", "starting_structure": "a calculated one from the Open Quantum Materials Database"}, "ground_state": {"method": "r²SCAN", "program": "dft", "energy_above_hull_meV_per_atom": 17, "band_gap_eV": 5.39, "magnetic_order": "none"}, "notes_on_the_results": {"notes": ["With 2% less and more volume (steps of 0.02 in ln V), and the shape and atoms relaxed, the pressure changes by +2.76 and −2.56 GPa, which is a bulk modulus of 133 GPa. Each 1% of volume changes a by 0.23% and c by 0.54%.", "The r²SCAN gap changes by +34 meV when squeezed and by −36 meV when stretched, so dE/d ln V is −1.74 eV and dE/dP is 13.0 meV per GPa.", "The least direct gap changes by +37 meV when squeezed and by −38 meV when stretched, so its dE/d ln V is −1.88 eV and its dE/dP is 14.1 meV per GPa.", "The remaining notes are on the crystal's structure and ground state.", "The crystal lies 17 meV per atom above another structure of this formula, a measured one (COD 1532747) in space group Pnma."]}, "run_times": {"this_property": ["r²SCAN relaxation in a fixed cell, 5 runs (10 atoms, 320 k-points): from 6 s (2 steps) to 12 s (4 steps) on 16 vCPUs (AMD EPYC), summing to 41 s.", "r²SCAN single point with band energies, 3 runs (10 atoms, 4×4×4 k-mesh): from 8 s (bands at 57 k-points) to 9 s (bands at 48 k-points) on 4 vCPUs (AMD EPYC), summing to 26 s.", "Together these used 13 vCPU-minutes."]}}